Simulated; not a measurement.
{"formula": "CaPtGa4", "space_group": "Cmcm", "property": "relaxed structure and formation energy", "method": {"name": "r²SCAN", "program": "dft", "known_error": "On alloys and other crystals with few anions or none in our tests, it missed measured formation enthalpies by 0.05 eV per atom and volumes by 1.5% on average. Its competing phases and elements may have used any of our builds. Put on one zero, their energies agreed within 0.13 meV per atom in nine of ten, but about one magnetic run in fifty ended in another state."}, "notes": ["A learned potential took the relaxation's first steps, and DFT finished it. No distortion of lower symmetry was looked for, except any that an order of spins or orbitals brings, so the crystal may be unstable against one.", "The values with spin–orbit coupling rest on a further run, with no atom moved. All the others leave it out.", "The hull is built from a list of measured and predicted phases of these elements, in the same method. Most of those were relaxed by a learned potential and then loosely by DFT, which in a few left the potential's cell as it was.", "In our tests the cohesive energies of 22 transition metals missed by 0.4 eV per atom on average, and a compound carries its elements' errors in proportion.", "The states at the Fermi level are averaged over about 0.1 eV.", "A label such as Ga1 counts that element's sites, in the structure's order.", "The formation energy is relative to fcc Ca, fcc Pt and α-Ga.", "Our list of phases has no other structure of this formula, so none was compared."], "values": {"formation_energy_eV_per_atom": -0.616, "energy_above_hull_meV_per_atom": 35, "cohesive_energy_eV_per_atom": 3.8, "band_gap_eV": 0.0, "states_at_fermi_level_per_eV_per_atom": 0.28, "unenhanced_sommerfeld_coefficient_mJ_per_K2_per_mol_of_atoms": 0.66, "density_g_per_cm3": 7.71, "volume_Å3_per_atom": 18.45, "magnetic_order": "none", "formation_energy_with_spin_orbit_eV_per_atom": -0.61, "band_gap_with_spin_orbit_eV": 0.0, "states_at_fermi_level_with_spin_orbit_per_eV_per_atom": 0.28, "dimensions_of_bonding": 3, "is_polar": false, "nearest_neighbours_Å": {"Pt–Ga": 2.47, "Ga–Ga": 2.7, "Ca–Ga": 2.9}, "neighbours": {"Ca": "13 Ga at 2.90 to 3.52 Å and 2 Pt at 3.18 Å", "Pt": "7 Ga (1 at 2.47, 2 at 2.55 and 4 at 2.60 Å) and 2 Ca at 3.18 Å", "Ga1": "6 Ga (2 at 2.78 and 4 at 2.87 Å) and 4 Ca at 3.35 Å", "Ga2": "1 Pt at 2.47 Å, 8 Ga (4 at 2.87 and 4 at 3.11 Å) and 3 Ca (1 at 2.90 and 2 at 3.52 Å)", "Ga3": "3 Pt (1 at 2.55 and 2 at 2.60 Å), 6 Ga at 2.70 to 3.14 Å and 3 Ca (2 at 3.03 and 1 at 3.30 Å)"}, "lowest_mixture_of_other_formulas": [{"formula": "Ca2Pt3Ga9", "space_group": "Cmcm", "share_of_atoms": 0.583, "formation_energy_eV_per_atom": -0.697, "structure_is_by_analogy": true}, {"formula": "CaGa4", "space_group": "I4/mmm", "share_of_atoms": 0.208, "formation_energy_eV_per_atom": -0.422, "structure_is_from": "the Materials Project"}, {"formula": "CaPtGa3", "space_group": "Cmcm", "share_of_atoms": 0.208, "formation_energy_eV_per_atom": -0.751, "structure_is_by_analogy": true}], "energy_above_that_mixture_meV_per_atom": 35}, "structure": {"cell": {"a": 4.251, "b": 15.471, "c": 6.734}, "sites": [["Ca", "4c", 0, 0.3728, 0.25], ["Pt", "4c", 0, 0.72, 0.25], ["Ga", "4a", 0, 0, 0], ["Ga", "4c", 0, 0.5601, 0.25], ["Ga", "8f", 0, 0.1785, 0.0492]], "relaxed_in": "r²SCAN", "before_relaxation": {"source": "a calculated one from the Alexandria database", "space_group": "Cmcm", "cell": {"a": 4.33, "b": 15.662, "c": 6.711}, "sites": [["Ca", "4c", 0, 0.3723, 0.25], ["Pt", "4c", 0, 0.7196, 0.25], ["Ga", "4a", 0, 0, 0], ["Ga", "4c", 0, 0.5594, 0.25], ["Ga", "8f", 0, 0.1775, 0.048]]}}, "notes_on_the_results": {"notes": ["The relaxed crystal is itself among the listed phases, one from Alexandria.", "No moments survive from a start with parallel spins."]}, "run_times": {"relaxation_and_ground_state": ["The learned potential PET-MAD, first guess at the structure, which DFT may not use (12 atoms): 13 s on 4 vCPUs (AMD EPYC).", "r²SCAN single point, 4 runs (12 atoms): from 15 s (160 k-points, light settings) to 35 s (384 k-points) on 4 vCPUs (AMD EPYC), summing to 94 s.", "r²SCAN relaxation, 2 runs (12 atoms): 15 s (384 k-points, 4 steps) and 18 s (162 k-points, 5 steps) on 16 vCPUs.", "r²SCAN single point with band energies (12 atoms, 216 k-points, bands at 217 k-points): 17 s on 16 vCPUs (AMD EPYC).", "r²SCAN single point with density of states (12 atoms, 135 k-points, 1,080-point k-mesh for the density of states): 11 s on 16 vCPUs (AMD EPYC).", "r²SCAN+SOC single point with density of states (12 atoms, 135 k-points, 1,080-point k-mesh for the density of states): 58 s on 16 vCPUs (AMD EPYC).", "Together these used 39 vCPU-minutes."]}}